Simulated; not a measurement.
{"formula": "CsCeCl4", "space_group": "Cmcm", "property": "effective masses", "method": {"name": "r²SCAN+U without spin–orbit coupling or phonons, as the bare bands' conductivity masses, averaged over each edge's carriers at 300 K", "program": "The DFT code and BoltzTraP2 26.3.1", "known_error": "Our tests don't cover masses that fail their checks, or that are from a gap under 0.1 eV."}, "notes": ["Values are capped at 50 mₑ. A heavier mass is only rough, and the interpolation's noise can make it far too light.", "These masses can depend strongly on the U, and with the same U two codes differed by a quarter in one of our tests. Real carriers in such a crystal may hop as small polarons, which are left out.", "The remaining notes are on the crystal's structure and ground state.", "In our tests on UO₂, CeO₂ and CeF₃, the gap in r²SCAN+U was about 1 to 3 eV too narrow (against the measured gaps in Chen and Kaltsoyannis, J. Phys. Chem. C 126, 11426, 2022; Lukens et al., Chemical Science, 2023; and Itoh et al., Journal of Luminescence, 2009).", "r²SCAN+U can choose the wrong magnetic order, or give one to a crystal that really has none."], "caution": "Some of these results are doubtful; see the notes after them.", "values": {"electron_mass_mₑ": null, "hole_mass_mₑ": null}, "structure": {"cell": {"a": 5.627, "b": 21.083, "c": 7.963}, "sites": [["Cs", "4c", 0, 0.327, 0.25], ["Ce", "4c", 0, 0.0942, 0.25], ["Cl", "4a", 0, 0, 0], ["Cl", "4c", 0, 0.5911, 0.25], ["Cl", "8f", 0, 0.1835, 0.0097]], "relaxed_in": "r²SCAN+U (U = 1 eV on Ce)", "starting_structure": "a calculated one from the Alexandria database"}, "ground_state": {"method": "r²SCAN+U", "program": "dft", "energy_above_hull_meV_per_atom": 53, "magnetic_order": "antiferromagnetic"}, "notes_on_the_results": {"notes": ["Carrier masses, by BoltzTraP2 on the DFT code's bands in r²SCAN+U without spin–orbit coupling, whose gap is 2.13 eV. They are averaged over the carriers in all of a band edge's valleys at 300 K, with one relaxation time, and over magnetic domains. The figures in these notes are only a guide, and aren't given as values.", "Electrons: 23.9 mₑ along a, 1400 along c and 7800 along b, with a harmonic mean of 70. Their density-of-states mass, with all bands and valleys, is 27.2 mₑ. Two bands of one spin meet at the edge, to within 5 meV.", "Holes: over 87000 mₑ in all directions. Their density-of-states mass, with all bands and valleys, is 30.1 mₑ. Two bands of one spin meet at the edge, to within 5 meV.", "The magnetic cell is twice as large as the crystal's primitive cell. That folds the bands, so the next band can be the same one, brought from another wavevector.", "The interpolation failed our checks on a uniform k-mesh of 54 points, so these masses are from one of 3,300, with any finer points near the band edges.", "These masses aren't settled, since they fail our usual checks: the holes' interpolated slopes are too far from the calculated ones."]}, "run_times": {"this_property": ["r²SCAN+U single point with band energies, 41 runs (24 atoms, 72 k-points, spin-polarised): from 2.7 min (bands at 1 k-point) to 22 min (bands at 320 k-points) on 16 vCPUs (Intel Xeon), summing to 6.1 h.", "BoltzTraP2, band interpolation and Boltzmann transport, 4 runs (24 atoms, 16 bands): from 2 s (88 irreducible k-points) to 15 s (1,924 irreducible k-points) on 4 vCPUs, summing to 26 s.", "BoltzTraP2, band interpolation and Boltzmann transport (24 atoms, 16 bands, 4,885 irreducible k-points): 53 s on 32 vCPUs (Intel Xeon).", "Together these used 98 vCPU-hours."]}}